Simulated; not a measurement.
{"fragment": "CCHCHCC", "formula": "C5H2", "covered_by": "Al*, 16 in the cell, or 15.6 a nm²", "face": "IrAl(110)", "about": "Part of a network of reactions for the thermal atomic layer deposition of IrAl on itself. The slab was cut from the crystal at rev-vdW-DF2's lattice (a = 3.006 Å), and is 6.5 Å thick, with its lowest 50% of atoms held and Al and Ir outermost. In rev-vdW-DF2 it had the lowest surface energy, by only 1 to 3%, of 8 endings of 5 low-index faces that aren't polar, each in its smallest cell, at chemical potentials midway between those of the film's equilibria with its two neighbouring solids. In rev-vdW-DF2's tests of this slab with Cl, CO and an adatom, a finer k-mesh than the energies' moved an energy of adsorption by up to 0.04 eV (2.2%), a wider cell (where the site was the same) by 0.02 eV (1.0%), and more held layers by 0.08 eV (4.1%), where the percentages are of those energies' mean size.", "method": "Plane-wave PAW DFT in our DFT code. rev-vdW-DF2 made the structures and vibrations, from starts that learned potentials proposed, and r²SCAN+rVV10, optB88-vdW and RPBE are single points on those structures. optB88-vdW is close kin to rev-vdW-DF2, so their agreement shows little. RPBE has no dispersion, so it binds large fragments too weakly, to the slab and to each other. A star marks what is adsorbed. Energies are electronic, with no zero-point energy unless they say so. PET-MAD ran with D3 dispersion. The slab is Al32Ir32, with its lowest 32 atoms held, in a cell of 1.02 nm² by 25 Å, with a dipole correction. Its k-mesh is 2×2 shifted for structures and 3×3 for energies, which are extrapolated from a Gaussian smearing of 0.2 eV. Each energy had a search for lower electronic states. rev-vdW-DF2's also tested for a magnet, and the other methods have spin only where it found one. In a bond or a structure the slab's atoms are marked (s) and the layer's (l), and z is from the slab's highest atom under the layer alone. Atoms count as bonded within 1.22 times the sum of their covalent radii plus 0.1 Å, and hollows of different stacking aren't told apart. Wavenumbers are with the slab held still, so by the reduced mass the stretch of a bond to one of its atoms is too low, by up to about half where that atom is much the lighter. The layer is held still too, so the stretch of a heavy atom's bond to one of its light atoms can be several times too low. The layer serves as the surface. Its atoms stay near their places in the lowest arrangement found in which all touch the slab, and none of the slab's moves by over about 1.8 Å. Each energy is taken against that layer alone. Whatever the equation names is added to the whole layer. Whether such a layer would form, or last at a process's temperature, isn't tested here.", "the_layer_alone_in_rev-vdW-DF2": {"copies_by_their_bonds": {"Al to 1 Al and 2 Ir": 8, "Al to 2 Al and 1 Ir": 8}, "contacts_of_bonding_length_between_copies": {"Al–Al": 48}}, "known_errors": ["Against 9 binding energies of H, O and small molecules on Ru, Rh and Ir, derived from measurements, the mean absolute error was 0.33 eV (29% of the mean size) in rev-vdW-DF2, 0.49 (43%) in r²SCAN+rVV10, 0.33 (29%) in optB88-vdW and 0.29 (25%) in RPBE. In rev-vdW-DF2, all of them were too strong. RPBE's error is mostly that of NH₃ and two alkanes, which it binds too weakly or not at all. In rev-vdW-DF2, 7 differences between them of over 0.2 eV (0.61 on average) were 25% off, and 100% had the right sign. So rev-vdW-DF2 missed our pass mark (0.2 eV and 25%, with differences under 50% off and 85% right in sign). Trends between faces are barely tested. No measured case had a halogen, a precursor or a large ligand, or was on Mo or a compound.", "That check is of clean faces. Among spectators only two values were checked, water's binding among O on Ru and CO's barrier to burning among O on Rh (with 0.44 of a layer, against the measured 0.5), and the mean absolute error was 0.18 eV (20% of the mean size) in rev-vdW-DF2, 0.33 (37%) in r²SCAN+rVV10, 0.18 (21%) in optB88-vdW and 0.27 (30%) in RPBE. These are too few for a pass.", "A lower arrangement may exist. A fragment that is no step's reactant has seldom had such a start.", "Of 161 random states and tops on covered faces, a search twice as long from another seed found one lower by over 0.1 eV for 29 (18%), by 1.12 eV at most, and only a higher one for 25. It found one for 1 of the 2 that had none.", "In 14 random cases with no spin in the narrower cells, VASP's r²SCAN+rVV10 gave the saddles' heights over their two ends within 0.008 eV of this program's on average (1.0% of their mean size), and 0.04 eV at worst."], "search": "The learned potential PET-MAD relaxed 112 starts, and then 96 changes to the lowest. Another learned potential relaxed the lowest again, with more starts. DFT relaxed 5 of the proposed structures.", "reaction": "5 CH4(g) → CCHCHCC* + 9 H2(g)", "its_energy_eV": {"covered": {"rev-vdW-DF2": 6.83, "r²SCAN+rVV10": 7.49, "optB88-vdW": 6.6, "RPBE": 8.4, "range": "1.80 eV, 25% of their mean size (0.89 eV without RPBE)", "signs": "agree"}, "clean": {"rev-vdW-DF2": 6.95, "r²SCAN+rVV10": 7.7, "optB88-vdW": 6.99, "RPBE": 8.42}}, "rise_from_the_clean_face_eV": {"rev-vdW-DF2": -0.12, "r²SCAN+rVV10": -0.21, "optB88-vdW": -0.4, "RPBE": -0.03, "range": "0.37 eV, 195% of their mean size (0.28 eV without RPBE)", "signs": "too near zero to tell"}, "in_rev-vdW-DF2": {"bonded": "C to 3 Al (×2); C to 4 Al", "bonded_on_the_clean_face": "C to 1 Al and 2 Ir (×2); C to 1 Ir", "bonds_to_the_slab_Å": {"C1–Al(l)": [1.86, 2.08, 2.08], "C2–Al(l)": [1.98, 2.33, 2.33], "C7–Al(l)": [2.04, 2.04, 2.12, 2.19]}, "own_bonds_Å": {"C1–C2": 1.43, "C2–C3": 1.44, "C3–H4": 1.1, "C3–C5": 1.38, "C5–H6": 1.1, "C5–C7": 1.48}, "bader_charge_e": "not given, as its basins were doubtful", "work_function_eV": {"the_layer_alone": 4.38, "with_it": 4.07}, "wavenumbers_cm-1": "128 257 271 318 365 421 437 453 572 624 743 761 894 947 1043 1142 1273 1344 1412 3021 3041", "structure_Å": "C1 0.00 0.00 3.64; C2 -1.16 0.82 3.66; C3 -1.96 1.39 4.72; H4 -1.70 1.20 5.77; C5 -3.06 2.17 4.42; H6 -3.65 2.59 5.25; C7 -3.48 2.46 3.03; Al(l) -1.24 -1.15 2.43; Al(l) 1.51 -1.07 3.43; Al(l) 0.67 1.55 2.43; Al(l) -1.99 1.41 1.96; Al(l) -5.10 3.61 2.09; Al(l) -2.54 4.11 2.27; Al(l) -4.72 1.03 2.27"}, "notes_on_the_results": {"doubts": ["CCHCHCC* moves an atom of the slab or the layer by 1.29 Å, so it doesn't simply lie on the face as that was cut."]}, "run_times": ["a search for a fragment's layers with the learned potential PET-MAD (84 atoms): 885 s on 16 vCPUs (AMD EPYC).", "anneals by molecular dynamics, and relaxations with a learned potential, and not DFT (80 atoms): 128 s on one shared H100.", "relaxations with a learned potential, and not DFT, 2 runs (80 to 87 atoms): 1 to 28 s each on one shared H100.", "rev-vdW-DF2 relaxation of a slab in our DFT code, 9 runs (80 to 87 atoms): 44 to 367 s each on 16 vCPUs (AMD EPYC, Intel Xeon).", "rev-vdW-DF2 single point on a slab in our DFT code, with a search for lower electronic states, 5 runs (80 to 87 atoms): 15 to 543 s each on 16 vCPUs (AMD EPYC, Intel Xeon).", "a search for a fragment's poses with the learned potential PET-MAD (87 atoms): 698 s on 16 vCPUs (AMD EPYC).", "r²SCAN+rVV10 single point on a slab in our DFT code, with a search for lower electronic states, 2 runs (80 to 87 atoms): 114 to 302 s each on 16 vCPUs (AMD EPYC, Intel Xeon).", "optB88-vdW single point on a slab in our DFT code, with a search for lower electronic states, 2 runs (80 to 87 atoms): 30 to 53 s each on 16 vCPUs (AMD EPYC, Intel Xeon).", "RPBE single point on a slab in our DFT code, with a search for lower electronic states, 2 runs (80 to 87 atoms): 26 to 28 s each on 16 vCPUs (AMD EPYC).", "rev-vdW-DF2 force constants of an adsorbate by finite differences in our DFT code, 2 runs (87 atoms): 305 to 817 s each on 16 vCPUs (AMD EPYC, Intel Xeon)."]}